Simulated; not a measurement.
{"formula": "CuAlS2", "space_group": "P-4m2", "property": "point defect", "of": {"defect": "Ni on Cu's site"}, "method": {"name": "HSE06 supercell at one k-point, with the atoms held where r²SCAN left them after a search in PBEsol, and corrected for its size", "program": "VASP 6.6.1, with our DFT code for the band gap and the permittivities, and pydefect 0.10.1 for the correction", "known_error": "Twelve levels of V to Ni in five semiconductors, none an oxide or halide, lay 0.2 eV too near the valence band on average and up to 0.75."}, "notes": ["Charges from +3 to −1 were calculated, in a supercell of 48 atoms whose images lie 9.9 Å apart. There, at one mean-value k-point, away from Γ, VASP relaxed 22 defect structures with PBEsol, and then, with r²SCAN, the best at each charge that the defect held. A relaxation stops, often at its first step in the second functional, once it is predicted to gain under 4 meV more in the first or 8 meV in the second, and that gain is counted. One that runs out of steps may have up to 50 meV left. The size correction (after Kumagai and Oba) uses a static permittivity of 7.7 to 8.2 by axis.", "VASP then ran HSE06 on four of the defect's structures and on the perfect cell, with the atoms held. Those are the states that were stable in r²SCAN or might become so, with any other spin that lay lowest in PBEsol but that neither of the two could hold, and the hybrid hasn't tested any other charge. The valence-band top is the perfect cell's highest level, moved by r²SCAN's step from its k-point to the true top, and the gap of 2.8 eV is HSE06's by our DFT code.", "Where Ni has a partly filled d or f shell, its levels are less sure, since its structures and spins come from semilocal functionals, and a hybrid too can misplace such a shell.", "Only the nearest neighbours are listed, so longer bonds may be left out.", "The remaining notes are on the crystal's structure and ground state.", "r²SCAN puts Cu's and Ag's filled d levels too high, so such a compound's gap is typically 0.6 to 1.1 eV too narrow, and can close."], "caution": "Some of these results are doubtful; see the notes after them.", "values": {"host_band_gap_eV": 2.76, "stable_charges": [1, 0, -1], "transition_levels": [{"charges": "+1/0", "above_valence_band_eV": 0.51, "below_conduction_band_eV": 2.25}, {"charges": "0/-1", "above_valence_band_eV": 2.66, "below_conduction_band_eV": 0.09}]}, "structure": {"cell": {"a": 3.709, "c": 5.326}, "sites": [["Cu", "1a", 0, 0, 0], ["Al", "1c", 0.5, 0.5, 0.5], ["S", "2g", 0, 0.5, 0.2529]], "relaxed_in": "r²SCAN", "starting_structure": "a calculated one from the Open Quantum Materials Database"}, "ground_state": {"method": "r²SCAN", "program": "our DFT code", "energy_above_hull_meV_per_atom": 13, "magnetic_order": "none"}, "notes_on_the_results": {"notes": ["As the Fermi level rises through the gap, the defect's charge goes from +1 to 0, then −1. (+1/0) lies 0.51 eV above the valence-band top and 2.25 eV below the conduction-band bottom. (0/−1) lies 2.66 eV above the valence-band top and 0.09 eV below the conduction-band bottom.", "Counting from the valence-band top, the study from r²SCAN's energies, in the same gap, has (+1/0) at 0.82 eV; (0/−1) at 2.14 eV.", "At a charge of +1, with two unpaired electrons and 82% of the atoms' spin on one Ni, it has 4 S at 2.28 Å, where Cu had 4 S at 2.29 Å. At a charge of 0, with one unpaired electron and 94% of the atoms' spin on one Ni, it has 4 S at 2.25 to 2.29 Å, where Cu had 4 S at 2.29 Å. At a charge of −1, it has 4 S at 2.22 Å, where Cu had 4 S at 2.29 Å.", "These further numbers aren't settled. A state at a charge of +3 isn't counted, since a carrier is held only weakly or loosely, and a distortion that wasn't calculated might trap it. If it is counted, then by HSE06's own states, at +3, +1, 0 and −1, the uncounted state at a charge of +3 misses being stable by 0.84 eV. The energy of so spread a hole depends on the cell. At its one k-point, the perfect crystal's highest filled level lies 0.24 eV below the valence-band top, and the hole gains up to 0.15 eV by exchange with itself.", "The level (0/−1) lies so near the conduction-band bottom that the charge −1 may not be stable. HSE06 often makes so wide a gap too narrow, by a few tenths of an eV or, in the widest, by over 2 eV, so levels may lie further from one edge or both than is given, and one just inside the true gap may be missed.", "The remaining notes are on the crystal's structure and ground state.", "The crystal lies 13 meV per atom above another structure of this formula, a measured one (COD 9009930) in space group I-42d."]}, "run_times": {"this_property": ["Our DFT code, r²SCAN single point (4 atoms, 108 k-points): 5 s on 4 vCPUs (AMD EPYC).", "Our DFT code, HSE06 single point with band energies (4 atoms, 108 k-points, bands at 1 k-point): 11 s on 16 vCPUs (AMD EPYC).", "Our DFT code, r²SCAN single point with band energies (4 atoms, 256 k-points, bands at 4 k-points): 6 s on 4 vCPUs (AMD EPYC).", "Our DFT code, r²SCAN DFPT Γ-point phonons, permittivity and Born charges with their ground state (4 atoms, 192 k-points, further k-points of its own for the field's response): 41 s on 4 vCPUs (AMD EPYC).", "pydefect, finite-size charge corrections, 26 runs: 1 to 2 s each on 4 vCPUs, summing to 50 s.", "Its runs, timed or not, include those on the perfect crystal, and the semilocal search for the defect's structures."]}}